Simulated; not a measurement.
{"formula": "Ca3Ga3TaSi2O14", "space_group": "P321", "property": "the electronic and static permittivities, Born charges and optical vibrations at Γ", "method": {"name": "the dielectric response, starting from the crystal as relaxed in revPBE+D3", "program": "our DFT code", "run_in": "revPBE+D3", "as_run": ["Our DFT code calculated the response to a field and the vibrations at Γ by perturbation theory in revPBE+D3, for the relaxed crystal."], "by_quantity": ["birefringence: revPBE+D3, of the electrons alone, at long wavelengths; in size", "refractive index: revPBE+D3, of the electrons alone, at long wavelengths"], "in_general": "Perturbation theory gives the electronic permittivity and, except in most magnets, the Born charges. Where it can't take the ground state's functional, another stands in. Harmonic vibrations give the ions' part. Against measurements, r²SCAN's electronic permittivity was typically 5% off (HSE06's 2%), at worst 31% high or 66% low, and the top frequency 3%. Across 120 crystals, r²SCAN's static permittivity was typically 4% off below 20, and 21% above. Our DFT code gives the electrons' response and force constants. A repeat uses VASP. Our own scripts take slopes where runs give only forces or Berry phases, impose symmetry and sum rules, find the modes, and apply Gonze and Lee's formulas."}, "notes": ["Our DFT code calculated the response to a field and the vibrations at Γ by perturbation theory in revPBE+D3, for the relaxed crystal."], "caution": "Some of these results are doubtful; see the notes after them.", "structure": {"cell": {"a": 8.132, "c": 5.003}, "sites": [["Ca", "3e", 0.4244, 0, 0], ["Ga", "3f", 0.7457, 0, 0.5], ["Ta", "1a", 0, 0, 0], ["Si", "2d", "1/3", "2/3", 0.551], ["O", "2d", "1/3", "2/3", 0.2296], ["O", "6g", 0.0825, 0.2259, 0.2357], ["O", "6g", 0.1545, 0.6779, 0.6934]], "relaxed_in": "revPBE+D3", "starting_structure": "a measured one from the Crystallography Open Database"}, "values": {"electronic_permittivity": 3.49, "static_permittivity": null, "refractive_index": 1.867, "birefringence": 0.082, "lowest_optical_vibration_at_Γ_in_cm⁻¹": 42, "highest_vibration_at_Γ_without_the_longitudinal_shift_in_cm⁻¹": 970, "highest_vibration_at_Γ_with_the_longitudinal_shift_in_cm⁻¹": 1009}, "notes_on_the_results": {"notes": ["Electronic permittivity ε∞, with the ions held: 3.38 in the plane of a and b and 3.69 along c, with a mean of 3.49. Well below the gap and above the vibrations, the mean gives a refractive index of 1.867, and the birefringence is 0.082, with the higher index for a field along c.", "Born charges in e, as means over directions, with their range over an element's sites: Ca +2.54, Ga +3.00, Ta +5.70, Si +3.07, O −2.18 to −1.80.", "The static permittivity is too unsure to count as a result. It rests on a polar vibration so soft, at 42 cm⁻¹, that a small error in the forces would change it by more than a fifth. As calculated, the static permittivity would be 20.9 in the plane of a and b and 44.5 along c, with a mean of 28.8. The polar vibrations' mean frequency, weighted by what each adds and taken over inverse squares, is only roughly 58 cm⁻¹.", "Optical vibrations at Γ, without the longitudinal shift, run from 42 to 970 cm⁻¹, and number 66. The lowest one's kinetic energy is 78% O and 17% Ca, and the highest one's 57% O and 43% Si. With the field that a long polar wave brings, the highest frequency in any direction is 1009 cm⁻¹."], "on_the_method": {"caveats": ["The static permittivity is too unsure to count as a result. It rests on a polar vibration so soft, at 42 cm⁻¹, that a small error in the forces would change it by more than a fifth."]}}, "run_times": {"this_calculation": ["Our DFT code, revPBE+D3 DFPT Γ-point phonons, permittivity and Born charges with their ground state (23 atoms, 36 k-points, 6×6×6 k-mesh for the field's response in a reduced basis): 5.7 min on 16 vCPUs (Intel Xeon)."]}}